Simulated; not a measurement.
{"material": "monolayer arsenene on Au(111)", "family": "contacts to monolayer semiconductors", "design": {"channel": "arsenene", "contact": "Au", "face": null}, "system": "monolayer arsenene on Au(111)", "channel": "arsenene", "contact": "Au", "contact_structure": "fcc", "contact_face": "(111)", "method": "One unstrained sheet on a slab of the contact, relaxed in r²SCAN+rVV10 by our DFT code, with 0.1 eV of Gaussian smearing, from a structure that the learned potential PET-MAD had chosen and relaxed. The free sheet's HSE06 band edges, with spin–orbit shifts from r²SCAN in VASP, are placed by the electrostatic potential at the sheet's innermost atoms. The values are the cells' weighted mean.", "check_against_measurements": {"summary": "Against published spectra of 18 monolayers on clean conductors (such as those of Bruix et al.), hole barriers were 0.20 eV off (root mean square, and 0.64 at worst), and the change from one channel to another 0.13 eV off, while three monolayer transistors' electron barriers (Xing et al. and Liu et al.) were 0.16 to 0.63 eV under the calculated ones. The change from one contact to another is much less sure: in those spectra it was 0.23 eV off, no better than predicting no change (0.20), and in devices, mostly of thicker flakes that were calculated as one sheet, it was 0.34 eV off against 0.42, a gain that rests on one laboratory's series, with only 5 of 14 large calculated changes measured at half their size or more. One more measured contact gave no result, as its relaxation didn't settle. A later comparison, with one spectrum each of MoSSe, WSSe, PtTe₂, phosphorene, arsenene and PbI₂ (such as that of Sakano et al.), was worse: their hole barriers were 0.38 eV off (0.73 for phosphorene), and a change of channel 0.41 eV, against 0.73 for predicting none. Beyond those, only the dichalcogenides of Mo and W, PtSe₂, InSe and GaSe were compared. The other properties, the metallic compounds and most of the other contacts weren't.", "properties": {"electron barrier": {"bar": "missed, with an error of 0.23 eV in a change of contact in spectra, against 0.20 for predicting no change, though it met the bar in devices and, over all the spectra, for a change of channel", "least_change_taken_as_resolved": "0.45 eV"}, "hole barrier": {"bar": "missed, with an error of 0.23 eV in a change of contact in spectra, against 0.20 for predicting no change, though it met the bar in devices and, over all the spectra, for a change of channel", "least_change_taken_as_resolved": "0.45 eV"}}, "failed": {"a barrier's change between two contacts, against spectra": "an error in a change of 0.23 eV, against a bar of 0.40 and 0.20 for predicting no change, though it beat that against devices"}}, "limits": "This is an ideal, clean and static contact to an undoped sheet, unlike a metal that is evaporated straight onto one. The free sheet's edges are moved rigidly, which leaves out the contact's screening of the gap and the mixing of their states. Barriers read from transistors can be far lower. Only pure Fe, Co and Ni have spin, and no charge density wave is looked for, though a contact's free top layer can relax into one. The sheet can shift one thin slab's work function by up to about 0.3 eV.", "caution": "Some of these results are doubtful; see the notes after them.", "definitions": "The electron barrier is the sheet's conduction edge less the Fermi level, and the hole barrier the Fermi level less its valence edge. The spacing is between the two facing planes of atoms. The work of separation parts the two without letting either relax.", "free_sheet": {"structure": "buckled honeycomb", "lattice_A": [3.559, 3.559], "ionisation_energy_eV": 5.683, "electron_affinity_eV": 3.578}, "values": {"electron_barrier_eV": 0.744, "hole_barrier_eV": 1.36, "work_function_of_slab_underside_eV": 5.164, "vacuum_level_change_on_adding_sheet_eV": -0.794, "rigid_work_of_separation_J_per_m2": 0.913, "spacing_between_outer_planes_A": 2.536}, "cells": [{"contact_thickness": "4 planes", "contact_strains": [0.0216, 0.0216], "area_A2": 98.75, "weight": 0.5, "values": {"electron_barrier_eV": 0.693, "hole_barrier_eV": 1.411, "work_function_of_slab_underside_eV": 5.154, "vacuum_level_change_on_adding_sheet_eV": -0.825, "rigid_work_of_separation_J_per_m2": 0.914, "spacing_between_outer_planes_A": 2.522}, "largest_force_eV_per_A": 0.011, "structure_from_learned_potential": {"cell_A": [[10.678, 0.0, 0.0], [-5.339, 9.248, 0.0], [0.0, 0.0, 25.089]], "symbols": ["As", "As", "As", "As", "As", "As", "As", "As", "As", "As", "As", "As", "As", "As", "As", "As", "As", "As", "Au", "Au", "Au", "Au", "Au", "Au", "Au", "Au", "Au", "Au", "Au", "Au", "Au", "Au", "Au", "Au", "Au", "Au", "Au", "Au", "Au", "Au", "Au", "Au", "Au", "Au", "Au", "Au", "Au", "Au", "Au", "Au", "Au", "Au", "Au", "Au", "Au", "Au", "Au", "Au", "Au", "Au", "Au", "Au", "Au", "Au", "Au", "Au", "Au", "Au", "Au", "Au"], "positions_A": [[9.148, -0.055, 16.541], [10.962, 0.918, 17.973], [7.365, 2.986, 16.539], [9.115, 3.994, 17.977], [5.512, 6.084, 16.537], [7.38, 7.115, 17.795], [12.758, -0.002, 16.528], [14.544, 0.925, 17.978], [10.976, 2.997, 16.674], [12.72, 4.028, 18.089], [9.207, 6.011, 16.536], [10.897, 7.103, 17.983], [16.3, -0.086, 16.549], [18.055, 0.949, 17.974], [14.489, 3.037, 16.675], [16.293, 4.066, 17.975], [12.694, 6.06, 16.68], [14.49, 7.17, 17.978], [-0.049, -0.041, 14.041], [2.789, 0.709, 14.05], [0.77, 2.879, 14.087], [-1.192, 5.06, 14.052], [-3.284, 7.115, 13.98], [5.746, 1.427, 14.064], [3.699, 3.499, 14.085], [1.697, 5.725, 14.086], [-0.425, 7.892, 14.042], [8.633, 2.136, 14.065], [6.634, 4.249, 14.042], [4.566, 6.338, 14.054], [2.458, 8.535, 14.067], [4.107, 8.062, 11.712], [-3.696, 8.773, 11.712], [-0.411, 1.66, 11.712], [8.214, 3.794, 11.712], [6.16, 5.928, 11.712], [4.518, 0.237, 11.712], [2.464, 2.371, 11.712], [0.411, 4.505, 11.712], [-1.643, 6.639, 11.712], [7.393, 0.948, 11.712], [5.339, 3.082, 11.712], [3.286, 5.217, 11.712], [1.232, 7.351, 11.712], [2.875, 6.876, 9.374], [5.75, 7.588, 9.374], [9.035, 0.474, 9.374], [6.982, 2.608, 9.374], [4.928, 4.742, 9.374], [-2.054, 8.299, 9.374], [1.232, 1.186, 9.374], [-0.821, 3.32, 9.374], [-2.875, 5.454, 9.374], [0.821, 9.01, 9.374], [4.107, 1.897, 9.374], [2.054, 4.031, 9.374], [0.0, 6.165, 9.374], [1.643, 5.691, 7.0], [4.518, 6.402, 7.0], [2.464, 8.536, 7.0], [5.75, 1.423, 7.0], [3.696, 3.557, 7.0], [-3.286, 7.114, 7.0], [10.678, 0.0, 7.0], [8.625, 2.134, 7.0], [6.571, 4.268, 7.0], [-0.411, 7.825, 7.0], [2.875, 0.711, 7.0], [0.821, 2.845, 7.0], [-1.232, 4.98, 7.0]]}, "structure_after_dft": {"cell_A": [[10.678, 0.0, 0.0], [-5.339, 9.248, 0.0], [0.0, 0.0, 25.089]], "symbols": ["As", "As", "As", "As", "As", "As", "As", "As", "As", "As", "As", "As", "As", "As", "As", "As", "As", "As", "Au", "Au", "Au", "Au", "Au", "Au", "Au", "Au", "Au", "Au", "Au", "Au", "Au", "Au", "Au", "Au", "Au", "Au", "Au", "Au", "Au", "Au", "Au", "Au", "Au", "Au", "Au", "Au", "Au", "Au", "Au", "Au", "Au", "Au", "Au", "Au", "Au", "Au", "Au", "Au", "Au", "Au", "Au", "Au", "Au", "Au", "Au", "Au", "Au", "Au", "Au", "Au"], "positions_A": [[9.152, -0.094, 16.482], [10.946, 0.901, 17.924], [7.39, 3.008, 16.481], [9.141, 3.998, 17.935], [5.53, 6.101, 16.526], [7.378, 7.113, 17.838], [12.762, -0.031, 16.52], [14.531, 0.947, 17.935], [10.985, 2.985, 16.626], [12.717, 4.029, 18.04], [9.178, 6.02, 16.522], [10.892, 7.126, 17.927], [16.266, -0.072, 16.483], [18.055, 0.948, 17.874], [14.489, 3.052, 16.628], [16.311, 4.061, 17.928], [12.679, 6.052, 16.63], [14.477, 7.144, 17.939], [-0.067, -0.037, 14.006], [2.762, 0.704, 14.027], [0.76, 2.888, 14.062], [-1.182, 5.083, 14.028], [-3.283, 7.113, 13.956], [5.737, 1.42, 14.011], [3.688, 3.484, 14.063], [1.71, 5.724, 14.063], [-0.405, 7.904, 14.009], [8.627, 2.145, 14.01], [6.637, 4.225, 14.009], [4.584, 6.309, 14.029], [2.474, 8.53, 14.012], [4.107, 8.062, 11.693], [-3.696, 8.773, 11.693], [-0.411, 1.66, 11.693], [8.214, 3.794, 11.693], [6.16, 5.928, 11.693], [4.518, 0.237, 11.693], [2.464, 2.371, 11.693], [0.411, 4.505, 11.693], [-1.643, 6.639, 11.693], [7.393, 0.948, 11.693], [5.339, 3.082, 11.693], [3.286, 5.217, 11.693], [1.232, 7.351, 11.693], [2.875, 6.876, 9.398], [5.75, 7.588, 9.398], [9.035, 0.474, 9.398], [6.982, 2.608, 9.398], [4.928, 4.742, 9.398], [-2.054, 8.299, 9.398], [1.232, 1.186, 9.398], [-0.821, 3.32, 9.398], [-2.875, 5.454, 9.398], [0.821, 9.01, 9.398], [4.107, 1.897, 9.398], [2.054, 4.031, 9.398], [0.0, 6.165, 9.398], [1.643, 5.691, 7.072], [4.518, 6.402, 7.072], [2.464, 8.536, 7.072], [5.75, 1.423, 7.072], [3.696, 3.557, 7.072], [-3.286, 7.114, 7.072], [10.678, 0.0, 7.072], [8.625, 2.134, 7.072], [6.571, 4.268, 7.072], [-0.411, 7.825, 7.072], [2.875, 0.711, 7.072], [0.821, 2.845, 7.072], [-1.232, 4.98, 7.072]]}}, {"contact_thickness": "5 planes", "contact_strains": [0.0216, 0.0216], "area_A2": 98.75, "weight": 0.5, "values": {"electron_barrier_eV": 0.795, "hole_barrier_eV": 1.309, "work_function_of_slab_underside_eV": 5.173, "vacuum_level_change_on_adding_sheet_eV": -0.763, "rigid_work_of_separation_J_per_m2": 0.912, "spacing_between_outer_planes_A": 2.549}, "largest_force_eV_per_A": 0.014, "structure_from_learned_potential": {"cell_A": [[10.678, 0.0, 0.0], [-5.339, 9.248, 0.0], [0.0, 0.0, 27.441]], "symbols": ["As", "As", "As", "As", "As", "As", "As", "As", "As", "As", "As", "As", "As", "As", "As", "As", "As", "As", "Au", "Au", "Au", "Au", "Au", "Au", "Au", "Au", "Au", "Au", "Au", "Au", "Au", "Au", "Au", "Au", "Au", "Au", "Au", "Au", "Au", "Au", "Au", "Au", "Au", "Au", "Au", "Au", "Au", "Au", "Au", "Au", "Au", "Au", "Au", "Au", "Au", "Au", "Au", "Au", "Au", "Au", "Au", "Au", "Au", "Au", "Au", "Au", "Au", "Au", "Au", "Au", "Au", "Au", "Au", "Au", "Au", "Au", "Au", "Au", "Au", "Au", "Au", "Au", "Au"], "positions_A": [[-0.266, 1.07, 18.883], [1.43, 2.156, 20.325], [-2.045, 4.297, 18.888], [-0.256, 5.229, 20.33], [-3.83, 7.295, 19.021], [-2.088, 8.326, 20.44], [3.23, 1.109, 19.029], [5.017, 2.22, 20.339], [1.499, 4.221, 18.898], [3.254, 5.25, 20.324], [-0.312, 7.34, 19.032], [1.492, 8.367, 20.336], [6.724, 1.141, 18.906], [8.594, 2.172, 20.161], [5.026, 4.241, 18.897], [6.836, 5.221, 20.329], [3.242, 7.292, 18.895], [4.993, 8.301, 20.327], [0.041, 0.08, 16.402], [2.929, 0.749, 16.44], [0.806, 2.912, 16.393], [-1.322, 4.976, 16.406], [-3.337, 7.149, 16.438], [5.801, 1.356, 16.414], [3.689, 3.558, 16.418], [1.634, 5.698, 16.415], [-0.413, 7.77, 16.442], [8.625, 2.132, 16.337], [6.521, 4.225, 16.398], [4.526, 6.402, 16.421], [2.528, 8.512, 16.399], [4.107, 8.062, 14.062], [-3.696, 8.773, 14.062], [-0.411, 1.66, 14.062], [8.214, 3.794, 14.062], [6.16, 5.928, 14.062], [4.518, 0.237, 14.062], [2.464, 2.371, 14.062], [0.411, 4.505, 14.062], [-1.643, 6.639, 14.062], [7.393, 0.948, 14.062], [5.339, 3.082, 14.062], [3.286, 5.217, 14.062], [1.232, 7.351, 14.062], [2.875, 6.876, 11.717], [5.75, 7.588, 11.717], [9.035, 0.474, 11.717], [6.982, 2.608, 11.717], [4.928, 4.742, 11.717], [-2.054, 8.299, 11.717], [1.232, 1.186, 11.717], [-0.821, 3.32, 11.717], [-2.875, 5.454, 11.717], [0.821, 9.01, 11.717], [4.107, 1.897, 11.717], [2.054, 4.031, 11.717], [0.0, 6.165, 11.717], [1.643, 5.691, 9.374], [4.518, 6.402, 9.374], [2.464, 8.536, 9.374], [5.75, 1.423, 9.374], [3.696, 3.557, 9.374], [-3.286, 7.114, 9.374], [10.678, 0.0, 9.374], [8.625, 2.134, 9.374], [6.571, 4.268, 9.374], [-0.411, 7.825, 9.374], [2.875, 0.711, 9.374], [0.821, 2.845, 9.374], [-1.232, 4.98, 9.374], [0.411, 4.505, 7.0], [3.286, 5.217, 7.0], [1.232, 7.351, 7.0], [4.518, 0.237, 7.0], [2.464, 2.371, 7.0], [6.16, 5.928, 7.0], [4.107, 8.062, 7.0], [7.393, 0.948, 7.0], [5.339, 3.082, 7.0], [-1.643, 6.639, 7.0], [-3.696, 8.773, 7.0], [-0.411, 1.66, 7.0], [8.214, 3.794, 7.0]]}, "structure_after_dft": {"cell_A": [[10.678, 0.0, 0.0], [-5.339, 9.248, 0.0], [0.0, 0.0, 27.441]], "symbols": ["As", "As", "As", "As", "As", "As", "As", "As", "As", "As", "As", "As", "As", "As", "As", "As", "As", "As", "Au", "Au", "Au", "Au", "Au", "Au", "Au", "Au", "Au", "Au", "Au", "Au", "Au", "Au", "Au", "Au", "Au", "Au", "Au", "Au", "Au", "Au", "Au", "Au", "Au", "Au", "Au", "Au", "Au", "Au", "Au", "Au", "Au", "Au", "Au", "Au", "Au", "Au", "Au", "Au", "Au", "Au", "Au", "Au", "Au", "Au", "Au", "Au", "Au", "Au", "Au", "Au", "Au", "Au", "Au", "Au", "Au", "Au", "Au", "Au", "Au", "Au", "Au", "Au", "Au"], "positions_A": [[-0.282, 1.067, 18.847], [1.426, 2.174, 20.262], [-2.033, 4.278, 18.856], [-0.273, 5.257, 20.285], [-3.816, 7.282, 18.964], [-2.088, 8.329, 20.382], [3.216, 1.103, 18.968], [5.004, 2.193, 20.29], [1.469, 4.238, 18.842], [3.253, 5.254, 20.236], [-0.312, 7.355, 18.972], [1.503, 8.372, 20.276], [6.732, 1.157, 18.866], [8.595, 2.167, 20.155], [5.023, 4.208, 18.843], [6.829, 5.202, 20.266], [3.26, 7.313, 18.844], [5.026, 8.302, 20.278], [0.048, 0.092, 16.341], [2.937, 0.751, 16.384], [0.823, 2.924, 16.322], [-1.339, 4.974, 16.344], [-3.343, 7.155, 16.383], [5.811, 1.337, 16.348], [3.704, 3.557, 16.33], [1.63, 5.689, 16.331], [-0.419, 7.76, 16.385], [8.627, 2.13, 16.272], [6.507, 4.23, 16.322], [4.522, 6.408, 16.325], [2.53, 8.49, 16.328], [4.107, 8.062, 14.019], [-3.696, 8.773, 14.019], [-0.411, 1.66, 14.019], [8.214, 3.794, 14.019], [6.16, 5.928, 14.019], [4.518, 0.237, 14.019], [2.464, 2.371, 14.019], [0.411, 4.505, 14.019], [-1.643, 6.639, 14.019], [7.393, 0.948, 14.019], [5.339, 3.082, 14.019], [3.286, 5.217, 14.019], [1.232, 7.351, 14.019], [2.875, 6.876, 11.724], [5.75, 7.588, 11.724], [9.035, 0.474, 11.724], [6.982, 2.608, 11.724], [4.928, 4.742, 11.724], [-2.054, 8.299, 11.724], [1.232, 1.186, 11.724], [-0.821, 3.32, 11.724], [-2.875, 5.454, 11.724], [0.821, 9.01, 11.724], [4.107, 1.897, 11.724], [2.054, 4.031, 11.724], [0.0, 6.165, 11.724], [1.643, 5.691, 9.428], [4.518, 6.402, 9.428], [2.464, 8.536, 9.428], [5.75, 1.423, 9.428], [3.696, 3.557, 9.428], [-3.286, 7.114, 9.428], [10.678, 0.0, 9.428], [8.625, 2.134, 9.428], [6.571, 4.268, 9.428], [-0.411, 7.825, 9.428], [2.875, 0.711, 9.428], [0.821, 2.845, 9.428], [-1.232, 4.98, 9.428], [0.411, 4.505, 7.111], [3.286, 5.217, 7.111], [1.232, 7.351, 7.111], [4.518, 0.237, 7.111], [2.464, 2.371, 7.111], [6.16, 5.928, 7.111], [4.107, 8.062, 7.111], [7.393, 0.948, 7.111], [5.339, 3.082, 7.111], [-1.643, 6.639, 7.111], [-3.696, 8.773, 7.111], [-0.411, 1.66, 7.111], [8.214, 3.794, 7.111]]}}], "notes_on_the_results": {"notes": ["some of the sheet's atoms lie about a bond's length from the contact's, so mixed states may lie in its gap"]}, "run_times": ["starting structure from the learned potential PET-MAD, 2 runs (70 to 83 atoms): 45 to 47 s each on 16 vCPUs (AMD EPYC, Intel Xeon).", "r²SCAN+rVV10 relaxation in our DFT code, 2 runs (70 to 83 atoms): 427 to 530 s each on 16 vCPUs (AMD EPYC).", "r²SCAN+rVV10 single point in our DFT code, 2 runs (70 to 83 atoms): 114 to 160 s each on 60 vCPUs (AMD EPYC).", "r²SCAN+rVV10 single points on the whole and its two parts in our DFT code, 2 runs (70 to 83 atoms): 110 to 154 s each on 16 vCPUs (AMD EPYC)."]}